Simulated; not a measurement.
{"formula": "PdF4", "space_group": "Fdd2", "property": "point defect", "of": {"defect": "interstitial F"}, "method": {"name": "r²SCAN supercell at one k-point, searched from several starting structures in PBEsol, relaxed in VASP, given its energies by single points in our DFT code, corrected for its size, and set against HSE06's band edges", "program": "VASP 6.6.1 for the supercells' structures, with our DFT code for their energies, our DFT code for the band edges and the permittivity, and pydefect 0.10.1 for the correction", "known_error": "This sort of defect wasn't checked systematically, but donors' levels deeper than 0.1 eV were 0.4 eV from measured ones on average, and anion vacancies' 0.6 eV; formation energies were 0.5 eV off for Schottky and Frenkel pairs, nearly all in halides, and a like calculation of neutral oxygen vacancies was 0.8 eV off. All those tests but the oxygen vacancies' had VASP's energies for the supercells, and not our DFT code's. The cells weren't relaxed again in our DFT code, which would usually change the energies only slightly. A capture's relaxation and emission peak are more sensitive to that."}, "notes": ["Charges from +1 to −1 were calculated, in a supercell of 80 atoms whose images lie 10.8 Å apart. There, at one mean-value k-point, away from Γ, VASP relaxed eleven defect structures with PBEsol, and then, with r²SCAN, the best at each charge that the defect held. A relaxation stops, often at its first step in the second functional, once it is predicted to gain under 4 meV more in the first or 8 meV in the second, and that gain is counted. One that runs out of steps may have up to 50 meV left. The size correction (after Kumagai and Oba) uses a static permittivity of 3.6 to 5.6 by axis.", "The remaining notes are on the crystal's structure and ground state.", "In our tests on compounds of Rh, Ir, Pd, Pt or Au with oxygen or a halogen, the gap in r²SCAN was typically 30 to 50% narrower than HSE06's, which may itself be too wide."], "caution": "Some of these results are doubtful; see the notes after them.", "structure": {"cell": {"a": 9.16, "b": 9.426, "c": 5.794}, "sites": [["Pd", "8a", 0, 0, 0], ["F", "16b", 0.1132, 0.0895, 0.7807], ["F", "16b", 0.1144, 0.0915, 0.2589]], "relaxed_in": "r²SCAN", "starting_structure": "a measured one from the Crystallography Open Database"}, "values": {"host_band_gap_eV": 2.98, "stable_charges": [1, 0, -1], "transition_levels": [{"charges": "+1/0", "above_valence_band_eV": 0.97, "below_conduction_band_eV": 2.01}, {"charges": "0/-1", "above_valence_band_eV": 2.37, "below_conduction_band_eV": 0.61}], "formation_energy_with_fermi_level_at_valence_band_top_eV": {"+1": 1.44, "0": 2.41, "-1": 4.78}, "formation_energy_with_fermi_level_in_mid_gap_eV": 2.41, "growth_for_these_energies": {"chemical_potentials_from_elements_at_0_K_eV": {"F": -0.88}, "in_equilibrium_with": ["solid PdF₃ from our own calculations"]}, "unpaired_electrons": {"+1": 0, "0": 1, "-1": 0}, "capture_of_a_carrier": {"charge_before": -1, "captures": "hole", "zero_phonon_line_eV": 2.37, "relaxation_energy_eV": null, "mean_phonon_energy_meV": null, "huang_rhys_factor": null, "classical_barrier_to_nonradiative_capture_eV": null, "emission_peak_if_radiative_eV": null, "emission_width_at_300_K_eV": null}}, "ground_state": {"method": "r²SCAN", "program": "our DFT code", "energy_above_hull_meV_per_atom": 0, "magnetic_order": "none"}, "notes_on_the_results": {"notes": ["Aligned by the mean electrostatic potential, HSE06's valence-band top lies 1.24 eV below r²SCAN's, and its conduction-band bottom 0.51 eV above r²SCAN's, whose gap is 1.23 eV with the supercell's settings. Unless it is said below, a deep level stays put while those edges move, so its depth changes by that edge's shift.", "The formation energies and levels are from single points in our DFT code with r²SCAN, at the same k-point, on the structures that VASP relaxed: the perfect cell's and the defect's at charges of +1, 0 and −1. The elements' energies are our DFT code's too, as the chemical potentials are. The structures, the spins, the orbitals that decide which states count and the relaxation that follows a capture are VASP's. So are r²SCAN's own gap and band edges above.", "At a charge of −1, it has 1 Pd at 1.87 Å and 1 F at 2.18 Å, and 2 F atoms have moved 0.8 Å away from it. At a charge of 0, with one unpaired electron and 77% of the atoms' spin on two F, it has 1 Pd at 1.88 Å and 2 F at 1.91 to 2.29 Å, and one F atom has moved 0.8 Å away from it. At a charge of +1, it has 2 F at 1.71 to 1.75 Å.", "By these energies the crystal can't form from F₂ at 1000 K and 1 bar (−1.09 eV for F), so the growth that needs the least of that gas is taken, whether or not it is the best. From its element at 0 K, whatever else that would form, it costs 0.88 eV less.", "At a charge of −1 the defect can capture a hole from the valence-band top, which frees 2.37 eV. The energy that the atoms then give to phonons is uncertain, since before they move the captured carrier may lie partly in a band, so it isn't given, and nor is what follows from it. Any error in HSE06's gap passes into these energies.", "Not every starting structure settled in the search for a distortion that traps a hole at a charge of −1, so a lower state at a charge of 0 may have been missed.", "These further numbers aren't settled. At a charge of 0 the search for a trapped hole found one that is bound by 1.58 eV, but its level reached the gap's other edge, where this method can't follow it. The distortion that traps the hole costs 0.16 eV, so that its light would peak at 1.24 eV.", "The level (+1/0) lies inside r²SCAN's own valence band, and would leave the gap if it moved with that edge to HSE06's. Each charge's spin was chosen at a k-point that splits degenerate levels, and in PBEsol unless another came close there, so a higher one may be the true one. Only its likeliest places were calculated, so a lower one may have been missed. Only the nearest neighbours are listed, so longer bonds may be left out. In such a compound of Pd, HSE06's gap may be too wide as well as too narrow, and the levels' depths err with it. The edges' error also passes into the formation energies of charged states, and of those with a shallow or localised carrier."]}, "run_times": {"this_property": ["Our DFT code, r²SCAN single point (10 atoms, 72 k-points): 7 s on 4 vCPUs (AMD EPYC).", "Our DFT code, HSE06 single point with band energies (10 atoms, 5×5×5 k-mesh, bands at 3 k-points): 62 s on 16 vCPUs (AMD EPYC).", "Our DFT code, r²SCAN single point with band energies (10 atoms, 189 k-points, bands at 4 k-points): 12 s on 4 vCPUs (AMD EPYC).", "Our DFT code, r²SCAN DFPT Γ-point phonons, permittivity and Born charges with their ground state (10 atoms, 6×6×6 k-mesh, further k-points of its own for the field's response): 29 s on 16 vCPUs (AMD EPYC).", "pydefect, finite-size charge corrections, 21 runs: 2 to 4 s each on 4 vCPUs, summing to 51 s.", "Our DFT code, r²SCAN single point, 4 runs (1 k-point): from 24 s (81 atoms, charged cell) to 78 s (81 atoms, spin-polarised) on 4 vCPUs (Intel Xeon), summing to 3.0 min.", "Its runs, timed or not, include those on the perfect crystal, and any on an element, but not those behind its hull of competing phases."]}}